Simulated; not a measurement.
{"series": "Monolayers with Si on the site of an anion", "what_changes": "the host", "about": "These values are gathered from the members' own records, and the series may have further members that aren't given here. A pair of members is compared in the methods that have both. The methods disagree on it if two put it in opposite orders, each by more than any stated margin, and it's otherwise too close to tell if one is within that margin. Signs are counted likewise. A percentage is null where the mean size is within the margin. Agreement between methods doesn't show that they're right.", "quantities": [{"quantity": "the neutral defect's formation energy, with every element from its own phase, in eV", "methods_and_checks": ["Plane-wave DFT, of single defects or pairs in free-standing monolayers, in cells of 72 to 252 sites at Γ, with no spin–orbit coupling. Each charge's lowest shape and spin was searched for, and charged cells are corrected to a lone defect. HSE06, r²SCAN+rVV10 and rev-vdW-DF2 are relaxed on their own lattices. The screened hybrid, whose exact exchange follows the sheet's screening, is a single point on HSE06's structure. X_Y is X on a site of Y, v a vacancy, ad an adatom and i an interstitial. The levels missed their lab check, by about 15% of the gap against 12 that were measured on substrates, and ordered those no better than chance. HSE06's type of doping was right in 24 of 26 cases. No formation energy was checked against a measurement."], "members": [{"member": "Si_S in MoS₂", "HSE06": 3.69, "r²SCAN+rVV10": 3.76, "rev-vdW-DF2": 3.55}, {"member": "Si_S in WS₂", "note": "At the charge 0, r²SCAN+rVV10 has another shape or spin than HSE06, and rev-vdW-DF2 starts from that.", "HSE06": 4.14, "r²SCAN+rVV10": 4.15, "rev-vdW-DF2": 3.98}, {"member": "Si_Se in WSe₂", "HSE06": 3.17, "r²SCAN+rVV10": 3.16, "rev-vdW-DF2": 2.91}, {"member": "Si_Se in MoSe₂", "HSE06": 2.88, "r²SCAN+rVV10": 2.92, "rev-vdW-DF2": 2.7}, {"member": "Si_Te in MoTe₂", "HSE06": 1.57, "r²SCAN+rVV10": 1.58, "rev-vdW-DF2": 1.44}, {"member": "Si_N in h-BN", "note": "The defect bends or strains the whole cell, so its energies depend on the cell's size, and a substrate would change them.", "HSE06": 7.73, "r²SCAN+rVV10": 7.8, "rev-vdW-DF2": 7.51}, {"member": "Si_Se in InSe", "HSE06": 3.23, "r²SCAN+rVV10": 3.3, "rev-vdW-DF2": 2.9}, {"member": "Si_S in HfS₂", "note": "At the charge 0, r²SCAN+rVV10 has another shape or spin than HSE06, and rev-vdW-DF2 starts from that.", "HSE06": 5.26, "r²SCAN+rVV10": 5.32, "rev-vdW-DF2": 4.91}, {"member": "Si_S in ZrS₂", "note": "The defect overlaps its images, so this value depends on the cell's size. In r²SCAN+rVV10 it moves by +0.21 eV from Γ to the zone's boundary. In r²SCAN+rVV10 and rev-vdW-DF2 a carrier spreads over the cell, unlike in HSE06. At the charge 0, r²SCAN+rVV10 has another shape or spin than HSE06, and rev-vdW-DF2 starts from that.", "HSE06": 4.77, "r²SCAN+rVV10": 4.76, "rev-vdW-DF2": 3.99}, {"member": "Si_Se in HfSe₂", "HSE06": 4.69, "r²SCAN+rVV10": 4.73, "rev-vdW-DF2": 4.1}, {"member": "Si_Se in ZrSe₂", "note": "The defect overlaps its images, so this value depends on the cell's size. In r²SCAN+rVV10 it moves by +0.30 eV from Γ to the zone's boundary. In r²SCAN+rVV10 and rev-vdW-DF2 a carrier spreads over the cell, unlike in HSE06. At the charge 0, r²SCAN+rVV10 has another shape or spin than HSE06, and rev-vdW-DF2 starts from that.", "HSE06": 4.38, "r²SCAN+rVV10": 4.39, "rev-vdW-DF2": 3.56}, {"member": "Si_Se in PtSe₂", "HSE06": 0.99, "r²SCAN+rVV10": 1.02, "rev-vdW-DF2": 0.82}, {"member": "Si_S in PtS₂", "note": "At the charge 0 the same atoms were 0.5 eV lower as another defect, in HSE06, which isn't counted.", "HSE06": 1.39, "r²SCAN+rVV10": 1.45, "rev-vdW-DF2": 1.27}, {"member": "Si_S in SnS₂", "note": "At the charge 0 the same atoms were 0.7 eV lower as another defect, in HSE06, which isn't counted.", "HSE06": 3.26}, {"member": "Si_Se in SnSe₂", "note": "At the charge 0 the same atoms were 0.5 eV lower as another defect, in HSE06, which isn't counted.", "HSE06": 2.43}, {"member": "Si_Se in PdSe₂", "HSE06": 0.68, "r²SCAN+rVV10": 0.65, "rev-vdW-DF2": 0.52}, {"member": "Si_Se in GaSe", "HSE06": 2.96, "r²SCAN+rVV10": 3.07, "rev-vdW-DF2": 2.63}, {"member": "Si_S in GaS", "HSE06": 3.41, "r²SCAN+rVV10": 3.59, "rev-vdW-DF2": 3.15}, {"member": "Si_Te in GaTe", "HSE06": 2.24, "r²SCAN+rVV10": 2.26, "rev-vdW-DF2": 1.92}, {"member": "Si_N in MoSi₂N₄", "note": "A carrier spreads over the cell, so this value depends on the cell's size. In r²SCAN+rVV10 it moves by +0.12 eV from Γ to the zone's boundary.", "HSE06": 5.73, "r²SCAN+rVV10": 5.64, "rev-vdW-DF2": 5.03}, {"member": "Si_N(inner) in MoSi₂N₄", "note": "At the charge 0, r²SCAN+rVV10 has another shape or spin than HSE06, and rev-vdW-DF2 starts from that. At the charge 0 the same atoms were 0.8 eV lower as another defect, in HSE06, which isn't counted.", "HSE06": 6.67, "r²SCAN+rVV10": 7.03, "rev-vdW-DF2": 6.49}, {"member": "Si_N in WSi₂N₄", "note": "A carrier spreads over the cell, so this value depends on the cell's size. In r²SCAN+rVV10 it moves by +0.14 eV from Γ to the zone's boundary.", "HSE06": 5.4, "r²SCAN+rVV10": 5.39, "rev-vdW-DF2": 4.79}, {"member": "Si_N(inner) in WSi₂N₄", "note": "At the charge 0 the same atoms were 0.8 eV lower as another defect, in HSE06, which isn't counted.", "HSE06": 7.35, "r²SCAN+rVV10": 7.58, "rev-vdW-DF2": 6.99}, {"member": "Si_O in SnO", "note": "At the charge 0, r²SCAN+rVV10 has another shape or spin than HSE06, and rev-vdW-DF2 starts from that.", "HSE06": 4.93, "r²SCAN+rVV10": 5.47, "rev-vdW-DF2": 4.94}, {"member": "Si_S in SnS", "HSE06": 3.02, "r²SCAN+rVV10": 3.16, "rev-vdW-DF2": 2.87}, {"member": "Si_Se in SnSe", "HSE06": 2.87, "r²SCAN+rVV10": 2.93, "rev-vdW-DF2": 2.64}, {"member": "Si_S in GeS", "note": "At the charge 0 the same atoms were 0.5 eV lower as another defect, in HSE06, which isn't counted.", "HSE06": 2.71, "r²SCAN+rVV10": 2.8, "rev-vdW-DF2": 2.63}, {"member": "Si_Se in GeSe", "note": "At the charge 0, r²SCAN+rVV10 has another shape or spin than HSE06, and rev-vdW-DF2 starts from that. At the charge 0 the same atoms were 0.4 eV lower as another defect, in HSE06, which isn't counted.", "HSE06": 2.57, "r²SCAN+rVV10": 2.49, "rev-vdW-DF2": 2.43}, {"member": "Si_S in MoSSe", "HSE06": 3.39, "r²SCAN+rVV10": 3.47, "rev-vdW-DF2": 3.27}, {"member": "Si_Se in MoSSe", "HSE06": 3.06, "r²SCAN+rVV10": 3.09, "rev-vdW-DF2": 2.88}, {"member": "Si_S in WSSe", "HSE06": 3.78, "r²SCAN+rVV10": 3.81, "rev-vdW-DF2": 3.58}, {"member": "Si_Se in WSSe", "HSE06": 3.43, "r²SCAN+rVV10": 3.41, "rev-vdW-DF2": 3.16}, {"member": "Si_Te in WTe₂", "HSE06": 1.46, "r²SCAN+rVV10": 1.46, "rev-vdW-DF2": 1.32}, {"member": "Si_S in PdS₂", "HSE06": 0.58, "r²SCAN+rVV10": 0.62, "rev-vdW-DF2": 0.52}], "agreement": {"margin": 0.1, "all methods": {"on_each_member's_sign": {"agree": 32, "disagree": 0}, "on_each_pair's_order": {"agree": 466, "disagree": 5, "too_close_to_tell": 25}}, "r²SCAN+rVV10 against HSE06": {"on_each_member's_sign": {"agree": 32, "disagree": 0}, "on_each_pair's_order": {"agree": 476, "disagree": 1, "too_close_to_tell": 19}, "mean_difference": 0.0666, "mean_absolute_difference_as_percent_of_the_mean_size": 2.3, "mean_absolute_difference_in_changes_between_members_as_percent_of_their_mean_size": 5.6}, "rev-vdW-DF2 against HSE06": {"on_each_member's_sign": {"agree": 32, "disagree": 0}, "on_each_pair's_order": {"agree": 467, "disagree": 3, "too_close_to_tell": 26}, "mean_difference": -0.273, "mean_absolute_difference_as_percent_of_the_mean_size": 7.7, "mean_absolute_difference_in_changes_between_members_as_percent_of_their_mean_size": 10.5}}}, {"quantity": "the (+1/0) level, in eV above the middle of each method's own gap", "methods_and_checks": ["Plane-wave DFT, of single defects or pairs in free-standing monolayers, in cells of 72 to 252 sites at Γ, with no spin–orbit coupling. Each charge's lowest shape and spin was searched for, and charged cells are corrected to a lone defect. HSE06, r²SCAN+rVV10 and rev-vdW-DF2 are relaxed on their own lattices. The screened hybrid, whose exact exchange follows the sheet's screening, is a single point on HSE06's structure. X_Y is X on a site of Y, v a vacancy, ad an adatom and i an interstitial. The levels missed their lab check, by about 15% of the gap against 12 that were measured on substrates, and ordered those no better than chance. HSE06's type of doping was right in 24 of 26 cases. No formation energy was checked against a measurement."], "members": [{"member": "Si_S in MoS₂", "note": "HSE06's gap is 2.22 eV. At the charge +1, r²SCAN+rVV10 has another shape or spin than HSE06, and rev-vdW-DF2 starts from that.", "HSE06": -1.21, "screened hybrid": -1.08, "r²SCAN+rVV10": -1.22, "rev-vdW-DF2": -1.24}, {"member": "Si_S in WS₂", "note": "HSE06's gap is 2.36 eV. At the charge 0, r²SCAN+rVV10 has another shape or spin than HSE06, and rev-vdW-DF2 starts from that.", "HSE06": -1.38, "screened hybrid": -1.27, "r²SCAN+rVV10": -1.23, "rev-vdW-DF2": -1.18}, {"member": "Si_Se in WSe₂", "note": "No such level was found in or near the gap."}, {"member": "Si_Se in MoSe₂", "note": "HSE06's gap is 1.98 eV. The defect overlaps its images, so this value depends on the cell's size.", "HSE06": -1.18, "screened hybrid": -1.11}, {"member": "Si_Te in MoTe₂", "note": "HSE06's gap is 1.57 eV. The defect overlaps its images, so this value depends on the cell's size.", "HSE06": -0.93, "screened hybrid": -0.86}, {"member": "Si_N in h-BN", "note": "HSE06's gap is 5.67 eV.", "HSE06": -2.62, "screened hybrid": -2.59, "r²SCAN+rVV10": -2.83, "rev-vdW-DF2": -2.38}, {"member": "Si_Se in InSe", "note": "HSE06's gap is 2.27 eV.", "HSE06": -0.83, "screened hybrid": -0.85, "r²SCAN+rVV10": -0.88, "rev-vdW-DF2": -0.69}, {"member": "Si_S in HfS₂", "note": "HSE06's gap is 2.18 eV. A carrier spreads over the cell at one of the two charges, so this value depends on the cell's size. In r²SCAN+rVV10 it moves by -0.18 eV from Γ to the zone's boundary. At the charge +1, r²SCAN+rVV10 has another shape or spin than HSE06, and rev-vdW-DF2 starts from that. At the charge 0, r²SCAN+rVV10 has another shape or spin than HSE06, and rev-vdW-DF2 starts from that. In HSE06 the charge +1 is never the lowest (negative U).", "HSE06": 0.4, "screened hybrid": 0.26, "r²SCAN+rVV10": 0.4}, {"member": "Si_S in ZrS₂", "note": "HSE06's gap is 2.05 eV. A carrier spreads over the cell at one of the two charges, so this value depends on the cell's size. In r²SCAN+rVV10 it moves by +0.06 eV from Γ to the zone's boundary. At the charge 0, r²SCAN+rVV10 has another shape or spin than HSE06, and rev-vdW-DF2 starts from that.", "HSE06": 0.65, "screened hybrid": 0.55, "r²SCAN+rVV10": 0.59, "rev-vdW-DF2": 0.4}, {"member": "Si_Se in HfSe₂", "note": "HSE06's gap is 1.36 eV.", "HSE06": 0.1, "screened hybrid": 0.09, "r²SCAN+rVV10": 0.04, "rev-vdW-DF2": -0.05}, {"member": "Si_Se in ZrSe₂", "note": "HSE06's gap is 1.21 eV. A carrier spreads over the cell at one of the two charges, so this value depends on the cell's size. In r²SCAN+rVV10 it moves by +0.06 eV from Γ to the zone's boundary. At the charge +1, r²SCAN+rVV10 has another shape or spin than HSE06, and rev-vdW-DF2 starts from that. At the charge 0, r²SCAN+rVV10 has another shape or spin than HSE06, and rev-vdW-DF2 starts from that.", "HSE06": 0.32, "screened hybrid": 0.21, "r²SCAN+rVV10": 0.27}, {"member": "Si_Se in PtSe₂", "note": "HSE06's gap is 1.98 eV.", "HSE06": -1.02, "screened hybrid": -0.93, "r²SCAN+rVV10": -0.89, "rev-vdW-DF2": -0.79}, {"member": "Si_S in PtS₂", "note": "HSE06's gap is 2.69 eV. At the charge 0 the same atoms were 0.5 eV lower as another defect, in HSE06, which isn't counted.", "HSE06": -1.25, "screened hybrid": -1.18, "r²SCAN+rVV10": -1.1, "rev-vdW-DF2": -1.01}, {"member": "Si_S in SnS₂", "note": "HSE06's gap is 2.52 eV. At the charge +1 the same atoms were 0.7 eV lower as another defect, in HSE06, which isn't counted. At the charge 0 the same atoms were 0.7 eV lower as another defect, in HSE06, which isn't counted.", "HSE06": 0.15, "screened hybrid": 0.05}, {"member": "Si_Se in SnSe₂", "note": "HSE06's gap is 1.52 eV. At the charge +1 the same atoms were 0.7 eV lower as another defect, in HSE06, which isn't counted. At the charge 0 the same atoms were 0.5 eV lower as another defect, in HSE06, which isn't counted.", "HSE06": 0.11, "screened hybrid": -0.01}, {"member": "Si_Se in PdSe₂", "note": "No such level was found in or near the gap."}, {"member": "Si_Se in GaSe", "note": "HSE06's gap is 2.85 eV.", "HSE06": -1.34, "screened hybrid": -1.36, "r²SCAN+rVV10": -1.4, "rev-vdW-DF2": -1.12}, {"member": "Si_S in GaS", "note": "HSE06's gap is 3.24 eV.", "HSE06": -1.34, "screened hybrid": -1.36, "r²SCAN+rVV10": -1.36, "rev-vdW-DF2": -1.29}, {"member": "Si_Te in GaTe", "note": "HSE06's gap is 2.17 eV. In HSE06 and the screened hybrid the perfect sheet's own level for trapped holes is deeper than this one or within 0.2 eV of it, so in this step the defect holds them little better, if at all.", "HSE06": -1.25, "screened hybrid": -1.25, "r²SCAN+rVV10": -1.2, "rev-vdW-DF2": -1.01}, {"member": "Si_N in MoSi₂N₄", "note": "No such level was found in or near the gap."}, {"member": "Si_N(inner) in MoSi₂N₄", "note": "HSE06's gap is 2.28 eV. The defect overlaps its images, so this value depends on the cell's size. At the charge 0, r²SCAN+rVV10 has another shape or spin than HSE06, and rev-vdW-DF2 starts from that. At the charge +1 the same atoms were 1.1 eV lower as another defect, in r²SCAN+rVV10's rough search, which isn't counted. At the charge 0 the same atoms were 0.8 eV lower as another defect, in HSE06, which isn't counted.", "HSE06": -1.44}, {"member": "Si_N in WSi₂N₄", "note": "No such level was found in or near the gap."}, {"member": "Si_N(inner) in WSi₂N₄", "note": "No such level was found in or near the gap."}, {"member": "Si_O in SnO", "note": "HSE06's gap is 3.99 eV. At the charge 0, r²SCAN+rVV10 has another shape or spin than HSE06, and rev-vdW-DF2 starts from that.", "HSE06": -0.07, "screened hybrid": 0.02, "r²SCAN+rVV10": -0.09, "rev-vdW-DF2": -0.11}, {"member": "Si_S in SnS", "note": "HSE06's gap is 2.23 eV. In HSE06 the charge +1 is never the lowest (negative U).", "HSE06": -0.46, "screened hybrid": -0.48, "r²SCAN+rVV10": -0.53}, {"member": "Si_Se in SnSe", "note": "HSE06's gap is 1.60 eV.", "HSE06": -0.59, "screened hybrid": -0.65, "r²SCAN+rVV10": -0.55}, {"member": "Si_S in GeS", "note": "HSE06's gap is 2.46 eV. At the charge 0 the same atoms were 0.5 eV lower as another defect, in HSE06, which isn't counted.", "HSE06": -0.96, "screened hybrid": -0.98, "r²SCAN+rVV10": -0.96, "rev-vdW-DF2": -0.77}, {"member": "Si_Se in GeSe", "note": "HSE06's gap is 1.91 eV. At the charge 0, r²SCAN+rVV10 has another shape or spin than HSE06, and rev-vdW-DF2 starts from that. At the charge 0 the same atoms were 0.4 eV lower as another defect, in HSE06, which isn't counted.", "HSE06": -0.89, "screened hybrid": -0.93, "r²SCAN+rVV10": -0.95}, {"member": "Si_S in MoSSe", "note": "HSE06's gap is 2.10 eV.", "HSE06": -1.18, "screened hybrid": -1.12, "r²SCAN+rVV10": -1.07, "rev-vdW-DF2": -1.05}, {"member": "Si_Se in MoSSe", "note": "HSE06's gap is 2.10 eV. At the charge +1, r²SCAN+rVV10 has another shape or spin than HSE06, and rev-vdW-DF2 starts from that. At the charge +1 the carrier is lower when spread over the cell in r²SCAN+rVV10, where a higher state that holds it is counted.", "HSE06": -1.24, "screened hybrid": -1.19, "r²SCAN+rVV10": -1.33, "rev-vdW-DF2": -1.32}, {"member": "Si_S in WSSe", "note": "HSE06's gap is 2.24 eV.", "HSE06": -1.31, "screened hybrid": -1.26, "r²SCAN+rVV10": -1.17}, {"member": "Si_Se in WSSe", "note": "HSE06's gap is 2.24 eV. The defect overlaps its images, so this value depends on the cell's size. In r²SCAN+rVV10 it moves by -0.17 eV from Γ to the zone's boundary. At the charge +1 the carrier is lower when spread over the cell in HSE06 and r²SCAN+rVV10, where a higher state that holds it is counted.", "HSE06": -1.47, "screened hybrid": -1.34, "r²SCAN+rVV10": -1.27, "rev-vdW-DF2": -1.28}, {"member": "Si_Te in WTe₂", "note": "No such level was found in or near the gap."}, {"member": "Si_S in PdS₂", "note": "No such level was found in or near the gap."}]}, {"quantity": "the (0/-1) level, in eV above the middle of each method's own gap", "methods_and_checks": ["Plane-wave DFT, of single defects or pairs in free-standing monolayers, in cells of 72 to 252 sites at Γ, with no spin–orbit coupling. Each charge's lowest shape and spin was searched for, and charged cells are corrected to a lone defect. HSE06, r²SCAN+rVV10 and rev-vdW-DF2 are relaxed on their own lattices. The screened hybrid, whose exact exchange follows the sheet's screening, is a single point on HSE06's structure. X_Y is X on a site of Y, v a vacancy, ad an adatom and i an interstitial. The levels missed their lab check, by about 15% of the gap against 12 that were measured on substrates, and ordered those no better than chance. HSE06's type of doping was right in 24 of 26 cases. No formation energy was checked against a measurement."], "members": [{"member": "Si_S in MoS₂", "note": "HSE06's gap is 2.22 eV.", "HSE06": -0.06, "screened hybrid": -0.13, "r²SCAN+rVV10": -0.07, "rev-vdW-DF2": 0.01}, {"member": "Si_S in WS₂", "note": "HSE06's gap is 2.36 eV. At the charge 0, r²SCAN+rVV10 has another shape or spin than HSE06, and rev-vdW-DF2 starts from that.", "HSE06": -0.26, "screened hybrid": -0.31, "r²SCAN+rVV10": -0.25, "rev-vdW-DF2": -0.23}, {"member": "Si_Se in WSe₂", "note": "HSE06's gap is 2.08 eV.", "HSE06": 0.0, "screened hybrid": -0.04, "r²SCAN+rVV10": 0.0, "rev-vdW-DF2": 0.08}, {"member": "Si_Se in MoSe₂", "note": "HSE06's gap is 1.98 eV.", "HSE06": 0.17, "screened hybrid": 0.11, "r²SCAN+rVV10": 0.17, "rev-vdW-DF2": 0.21}, {"member": "Si_Te in MoTe₂", "note": "HSE06's gap is 1.57 eV.", "HSE06": 0.57, "screened hybrid": 0.53, "r²SCAN+rVV10": 0.56, "rev-vdW-DF2": 0.58}, {"member": "Si_N in h-BN", "note": "HSE06's gap is 5.67 eV.", "screened hybrid": 0.67, "r²SCAN+rVV10": 0.09, "rev-vdW-DF2": 0.2}, {"member": "Si_Se in InSe", "note": "HSE06's gap is 2.27 eV.", "HSE06": 0.69, "screened hybrid": 0.54, "r²SCAN+rVV10": 0.52, "rev-vdW-DF2": 0.71}, {"member": "Si_S in HfS₂", "note": "HSE06's gap is 2.18 eV. At the charge 0, r²SCAN+rVV10 has another shape or spin than HSE06, and rev-vdW-DF2 starts from that.", "HSE06": 0.67, "screened hybrid": 0.51, "r²SCAN+rVV10": 0.48}, {"member": "Si_S in ZrS₂", "note": "HSE06's gap is 2.05 eV. The defect overlaps its images, so this value depends on the cell's size. In r²SCAN+rVV10 it moves by -0.23 eV from Γ to the zone's boundary. In r²SCAN+rVV10, rev-vdW-DF2 and r²SCAN+rVV10 with spin–orbit coupling a carrier spreads over the cell, unlike in HSE06. At the charge 0, r²SCAN+rVV10 has another shape or spin than HSE06, and rev-vdW-DF2 starts from that. In HSE06 the charge -1 is never the lowest (negative U).", "HSE06": 0.93, "screened hybrid": 0.77, "r²SCAN+rVV10": 0.83, "rev-vdW-DF2": 1.12}, {"member": "Si_Se in HfSe₂", "note": "HSE06's gap is 1.36 eV. The defect overlaps its images, so this value depends on the cell's size. In r²SCAN+rVV10 it moves by -0.13 eV from Γ to the zone's boundary.", "HSE06": 0.36, "screened hybrid": 0.21, "r²SCAN+rVV10": 0.17, "rev-vdW-DF2": 0.23}, {"member": "Si_Se in ZrSe₂", "note": "HSE06's gap is 1.21 eV. The defect overlaps its images, so this value depends on the cell's size. In r²SCAN+rVV10 it moves by -0.30 eV from Γ to the zone's boundary. In r²SCAN+rVV10, rev-vdW-DF2 and r²SCAN+rVV10 with spin–orbit coupling a carrier spreads over the cell, unlike in HSE06. At the charge 0, r²SCAN+rVV10 has another shape or spin than HSE06, and rev-vdW-DF2 starts from that. In HSE06 the charge -1 is never the lowest (negative U).", "screened hybrid": 0.35, "r²SCAN+rVV10": 0.37}, {"member": "Si_Se in PtSe₂", "note": "HSE06's gap is 1.98 eV.", "HSE06": 0.69, "screened hybrid": 0.72, "r²SCAN+rVV10": 0.7, "rev-vdW-DF2": 0.77}, {"member": "Si_S in PtS₂", "note": "HSE06's gap is 2.69 eV. At the charge 0 the same atoms were 0.5 eV lower as another defect, in HSE06, which isn't counted.", "HSE06": 0.64, "screened hybrid": 0.61, "r²SCAN+rVV10": 0.63, "rev-vdW-DF2": 0.7}, {"member": "Si_S in SnS₂", "note": "HSE06's gap is 2.52 eV. At the charge 0 the same atoms were 0.7 eV lower as another defect, in HSE06, which isn't counted.", "HSE06": 0.98, "screened hybrid": 0.82}, {"member": "Si_Se in SnSe₂", "note": "HSE06's gap is 1.52 eV. At the charge -1 the carrier is lower when spread over the cell in HSE06, where a higher state that holds it is counted. At the charge 0 the same atoms were 0.5 eV lower as another defect, in HSE06, which isn't counted. In HSE06 the charge -1 is never the lowest (negative U).", "HSE06": 1.29, "screened hybrid": 1.12}, {"member": "Si_Se in PdSe₂", "note": "HSE06's gap is 2.21 eV.", "HSE06": 1.06, "screened hybrid": 1.01, "r²SCAN+rVV10": 0.92, "rev-vdW-DF2": 0.9}, {"member": "Si_Se in GaSe", "note": "HSE06's gap is 2.85 eV.", "HSE06": 0.61, "r²SCAN+rVV10": 0.33, "rev-vdW-DF2": 0.7}, {"member": "Si_S in GaS", "note": "HSE06's gap is 3.24 eV.", "HSE06": 0.62, "r²SCAN+rVV10": 0.35, "rev-vdW-DF2": 0.54}, {"member": "Si_Te in GaTe", "note": "HSE06's gap is 2.17 eV.", "HSE06": 0.55, "r²SCAN+rVV10": 0.36, "rev-vdW-DF2": 0.59}, {"member": "Si_N in MoSi₂N₄", "note": "HSE06's gap is 2.28 eV. A carrier spreads over the cell, so this is a shallow, band-like level whose depth is mostly set by the cell's size, above all in the screened hybrid. In r²SCAN+rVV10 it moves by -0.13 eV from Γ to the zone's boundary.", "HSE06": -0.7, "screened hybrid": -0.68, "r²SCAN+rVV10": -0.58, "rev-vdW-DF2": -0.51}, {"member": "Si_N(inner) in MoSi₂N₄", "note": "HSE06's gap is 2.28 eV. At the charge 0, r²SCAN+rVV10 has another shape or spin than HSE06, and rev-vdW-DF2 starts from that. At the charge 0 the same atoms were 0.8 eV lower as another defect, in HSE06, which isn't counted. At the charge -1 the same atoms were 0.2 eV lower as another defect, in HSE06, which isn't counted."}, {"member": "Si_N in WSi₂N₄", "note": "HSE06's gap is 2.64 eV. A carrier spreads over the cell, so this is a shallow, band-like level whose depth is mostly set by the cell's size, above all in the screened hybrid. In r²SCAN+rVV10 it moves by -0.15 eV from Γ to the zone's boundary.", "HSE06": -0.87, "screened hybrid": -0.83, "r²SCAN+rVV10": -0.74}, {"member": "Si_N(inner) in WSi₂N₄", "note": "HSE06's gap is 2.64 eV. At the charge 0 the same atoms were 0.8 eV lower as another defect, in HSE06, which isn't counted. At the charge -1 the same atoms were 0.2 eV lower as another defect, in r²SCAN+rVV10's rough search, which isn't counted.", "HSE06": -0.73, "screened hybrid": -0.67, "r²SCAN+rVV10": -0.68, "rev-vdW-DF2": -0.63}, {"member": "Si_O in SnO", "note": "HSE06's gap is 3.99 eV. At the charge 0, r²SCAN+rVV10 has another shape or spin than HSE06, and rev-vdW-DF2 starts from that. In HSE06 the charge -1 is never the lowest (negative U).", "HSE06": 1.07, "screened hybrid": 0.76, "r²SCAN+rVV10": 1.03, "rev-vdW-DF2": 1.25}, {"member": "Si_S in SnS", "note": "HSE06's gap is 2.23 eV.", "HSE06": 0.36, "screened hybrid": 0.23, "rev-vdW-DF2": 0.32}, {"member": "Si_Se in SnSe", "note": "HSE06's gap is 1.60 eV.", "HSE06": 0.15, "screened hybrid": 0.07, "r²SCAN+rVV10": -0.05}, {"member": "Si_S in GeS", "note": "HSE06's gap is 2.46 eV. At the charge 0 the same atoms were 0.5 eV lower as another defect, in HSE06, which isn't counted.", "HSE06": 0.51, "screened hybrid": 0.43, "r²SCAN+rVV10": 0.36, "rev-vdW-DF2": 0.39}, {"member": "Si_Se in GeSe", "note": "HSE06's gap is 1.91 eV. At the charge 0, r²SCAN+rVV10 has another shape or spin than HSE06, and rev-vdW-DF2 starts from that. At the charge 0 the same atoms were 0.4 eV lower as another defect, in HSE06, which isn't counted.", "HSE06": 0.19, "screened hybrid": 0.09, "r²SCAN+rVV10": 0.17, "rev-vdW-DF2": 0.04}, {"member": "Si_S in MoSSe", "note": "HSE06's gap is 2.10 eV.", "HSE06": 0.16, "screened hybrid": 0.1, "r²SCAN+rVV10": 0.16, "rev-vdW-DF2": 0.22}, {"member": "Si_Se in MoSSe", "note": "HSE06's gap is 2.10 eV.", "HSE06": 0.02, "screened hybrid": -0.05, "r²SCAN+rVV10": 0.01, "rev-vdW-DF2": 0.06}, {"member": "Si_S in WSSe", "note": "HSE06's gap is 2.24 eV.", "HSE06": 0.0, "screened hybrid": -0.04, "r²SCAN+rVV10": 0.0, "rev-vdW-DF2": 0.08}, {"member": "Si_Se in WSSe", "note": "HSE06's gap is 2.24 eV.", "HSE06": -0.21, "screened hybrid": -0.25, "r²SCAN+rVV10": -0.21}, {"member": "Si_Te in WTe₂", "note": "HSE06's gap is 1.53 eV.", "HSE06": 0.67, "screened hybrid": 0.59, "r²SCAN+rVV10": 0.61}, {"member": "Si_S in PdS₂", "note": "HSE06's gap is 2.19 eV.", "HSE06": 1.19, "screened hybrid": 1.14, "r²SCAN+rVV10": 1.02, "rev-vdW-DF2": 0.99}]}]}